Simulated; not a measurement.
{"material": "amorphous SiO₂/largely crystalline HfO₂ with an oxide layer of 50% In and 50% Nb, at 10.9×10¹⁴ cations/cm²", "family": "thinner and thicker dipole layers between amorphous silica and largely crystalline hafnia", "design": {"dopant": "Nb", "codopant": "In", "share": 50, "cations": 12}, "added_cations_1e14_per_cm2": {"In": 5.44, "Nb": 5.44}, "method": "Learned potentials made this structure. NEP89 quenched the two films, and PET-MAD relaxed them, and then, with every mass set to 25 u, melted the middle of the stack at 5000 K, held it at 3200 K for 4.5 ps, cooled it to 1400 K in 9 ps and then to 100 K, and relaxed it. r²SCAN at 500 eV (PAW, Γ point, dipole correction) then relaxed it for up to 12 steps, towards 0.12 eV/Å. Atoms tagged 0 stayed where the potentials put them, and those tagged 2 moved as one body. The undoped stacks' and crystalline oxides' values were calculated beforehand in the DFT code, with the same PAW files. A threshold shift is the vacuum step of a blank, which is the same stack with a layer of HfO₂, less this stack's. The blank's layer has as many cations as this one. What HSE06 adds to the blank is taken from a blank with eight. No cell was tested for whether bonds still join the silica to the hafnia.", "check_against_measurements": "At this dose the method failed its check. With La, Al and Y, mean shifts from the blank were 0.37 V off, where predicting no shift gives 0.29, though the three came out in the measured order. From the stack with no layer, which wasn't the check's zero, they were 0.20 V off. The measured values were interpolated or scaled from other doses, and the other elements and quantities are unchecked at this one. No measured shift was compared for In. No measured shift was compared for Nb.", "limits": "There is no silicon channel, gate metal or fixed charge, and the layer was put at the interface by hand. The potentials have no explicit long-range electrostatics. PET-MAD's energies favour large dipoles more than r²SCAN's do, so it probably exaggerates differences between layers. The slab's free faces can set its gap. The melt's height is fixed by an assumed volume for each oxide, which the added thickness mostly repeats.", "note": "This is one small glass. Its step scatters from glass to glass by 0.6 to 1.2 V, depending on the layer, so only the mean of many is a prediction. A state's shares are as the DFT code divides it among the atoms, and another division would give other shares.", "zero_of_the_shifts": "The blank only adds HfO₂ to HfO₂, which should shift nothing, yet its vacuum step lies 0.41 ± 0.05 V from that of the stack with no layer, for an unknown cause. So the zero of these shifts is unsure by about that much, and those from the blank were mostly more negative than the measured ones. This layer's mean shift is negative from the blank and positive from the stack with no layer, so the calculation doesn't show which way it moves a threshold.", "threshold_shift_of_all_cells_V": {"mean": -0.185, "standard_error": 0.071, "cells": 127, "mean_from_the_stack_with_no_layer": 0.226}, "r2SCAN": {"vacuum_step_hafnia_less_silica_eV": -1.037, "slab_gap_eV": 3.063, "highest_filled_state_shares": {"O": 0.94, "Si": 0.0, "Hf": 0.06, "Nb": 0.0, "In": 0.0}, "lowest_empty_state_shares": {"O": 0.33, "Si": 0.0, "Hf": 0.03, "Nb": 0.63, "In": 0.01}, "threshold_shift_V": 0.476, "largest_force_left_eV_per_angstrom": 0.117, "dopants": {"In": {"effective_coordination_number": 4.96, "oxygen_bond_angstrom": 2.126, "share_of_its_oxygens_on_Si": 0.32, "share_of_its_oxygens_on_Hf": 0.44}, "Nb": {"effective_coordination_number": 4.8, "oxygen_bond_angstrom": 1.92, "share_of_its_oxygens_on_Si": 0.15, "share_of_its_oxygens_on_Hf": 0.42}}, "Si_O_Si_bridges": 42, "oxygens_on_one_Si": 12, "O_O_bonds": 0}, "structure_from_the_learned_potentials": {"cell_angstrom": [10.5, 10.5, 31.0], "elements": "O O Si Si Si O O O Si O O Si O O Si O Si O Si Si O O O O O Si O Si O O O O Si O Si Si O O Si O O O O Si O O O O O O Si O O Si O O O O O O Si O Si O Si Si O O O Si Si O O O O O O O Hf O O Hf O Hf O Hf Hf O Hf O Hf Hf O O Hf O O O Hf O O O O O O Hf O O Hf O O Hf O O Hf O Hf O Hf O Hf Hf Hf O Hf O Hf O O O Hf O O O O O O O O O Hf O O Hf Nb In In O In O O O O Nb O Nb O Nb O O In O In O Nb O Nb O O O O O O In O O O O O O", "tags": "111000111001100110111010000111100000001000100111101011110011111010111000221111211121221112211211222122211221112111112111122122111212121122111112111111111111111111111111111111111111", "positions_angstrom": [[5.952, 0.393, 10.958], [1.296, 0.441, 10.479], [0.826, 6.588, 11.04], [5.177, 0.056, 6.844], [10.236, 8.836, 7.23], [8.065, 0.122, 8.543], [4.183, 9.668, 15.913], [2.897, 9.189, 9.538], [6.813, 0.462, 14.738], [1.141, 4.42, 7.623], [4.697, 5.555, 5.663], [3.174, 0.403, 16.214], [9.327, 0.723, 10.64], [2.021, 5.082, 5.258], [1.091, 3.98, 6.057], [6.462, 7.953, 17.693], [5.019, 0.151, 12.295], [6.965, 6.523, 6.807], [8.996, 9.986, 9.664], [4.837, 4.165, 9.37], [1.161, 6.28, 9.476], [5.476, 10.496, 8.407], [8.102, 6.731, 9.204], [4.266, 1.364, 6.445], [8.49, 2.088, 6.814], [3.159, 6.142, 5.789], [2.283, 10.496, 5.473], [5.246, 1.059, 9.654], [0.245, 0.375, 12.839], [3.577, 2.669, 19.545], [4.473, 7.345, 10.624], [9.384, 10.019, 6.434], [2.674, 8.983, 5.987], [4.204, 9.258, 6.564], [2.622, 1.268, 6.457], [8.585, 3.684, 6.47], [8.774, 4.814, 7.651], [2.877, 6.382, 7.376], [2.476, 0.271, 9.441], [6.706, 0.15, 6.238], [2.934, 7.616, 5.105], [1.292, 8.655, 6.818], [1.951, 7.672, 11.514], [8.154, 0.487, 6.965], [1.854, 2.555, 5.878], [8.18, 8.946, 10.572], [3.233, 4.522, 9.209], [8.226, 3.899, 15.981], [5.356, 4.91, 10.732], [9.471, 7.399, 7.037], [0.099, 3.938, 12.479], [7.084, 4.106, 5.879], [7.04, 6.804, 11.535], [0.187, 1.104, 11.396], [5.486, 2.651, 9.424], [3.914, 9.463, 12.032], [10.009, 3.853, 5.624], [5.543, 4.683, 8.027], [3.985, 8.348, 18.226], [9.787, 7.062, 11.222], [8.288, 7.348, 10.669], [0.896, 5.224, 11.904], [3.297, 8.428, 10.94], [2.164, 1.002, 8.017], [5.472, 6.362, 11.454], [2.068, 5.464, 8.44], [5.972, 4.158, 13.995], [3.683, 1.12, 10.019], [0.371, 2.694, 11.479], [8.352, 6.4, 7.669], [6.032, 5.204, 6.553], [10.206, 9.215, 8.81], [9.344, 3.373, 24.25], [1.838, 10.234, 23.632], [9.772, 1.755, 22.152], [9.562, 3.586, 20.382], [1.738, 7.292, 19.865], [0.35, 4.113, 16.628], [3.281, 8.634, 24.08], [1.945, 1.79, 22.123], [7.623, 4.64, 22.215], [8.16, 8.831, 20.169], [9.923, 8.718, 25.895], [5.918, 3.772, 23.045], [1.869, 1.639, 25.556], [3.05, 1.598, 23.894], [5.536, 9.805, 17.768], [4.966, 5.75, 23.04], [2.419, 1.03, 18.946], [4.098, 3.416, 24.046], [8.656, 1.455, 24.046], [0.623, 0.066, 21.884], [6.876, 10.053, 16.11], [6.78, 4.79, 24.791], [5.917, 10.405, 22.956], [0.353, 8.673, 22.126], [9.735, 7.068, 24.009], [7.182, 7.781, 25.821], [5.906, 6.654, 24.87], [3.218, 3.785, 15.491], [9.849, 10.209, 23.755], [1.474, 3.59, 23.757], [1.95, 8.686, 25.71], [6.785, 2.064, 23.57], [4.514, 6.609, 20.342], [0.595, 6.96, 25.47], [1.692, 6.849, 23.772], [2.06, 10.364, 17.303], [5.826, 7.311, 21.87], [2.414, 5.094, 22.011], [1.862, 5.065, 25.779], [5.306, 1.783, 20.274], [4.323, 0.116, 19.384], [7.076, 10.136, 19.082], [8.899, 1.614, 20.123], [7.528, 9.184, 22.082], [8.689, 5.277, 24.011], [0.172, 1.433, 15.618], [0.734, 3.437, 21.753], [9.047, 4.088, 12.823], [0.983, 6.943, 21.819], [2.992, 5.21, 24.071], [0.481, 3.422, 25.451], [9.0, 2.555, 18.226], [8.352, 8.577, 24.416], [9.865, 1.457, 25.738], [3.474, 8.683, 20.23], [10.178, 5.244, 22.226], [7.165, 1.653, 20.97], [7.348, 10.371, 24.414], [3.557, 4.718, 20.363], [9.885, 5.248, 25.791], [9.259, 8.246, 18.161], [5.366, 8.425, 23.633], [7.369, 6.929, 23.394], [2.99, 8.056, 22.144], [3.911, 6.801, 25.132], [4.277, 0.058, 24.318], [5.189, 3.763, 21.112], [9.585, 10.248, 20.4], [8.604, 5.424, 20.612], [4.653, 1.277, 22.109], [0.612, 1.792, 19.68], [0.657, 10.307, 25.344], [0.094, 10.297, 14.615], [7.865, 3.088, 14.135], [2.795, 8.117, 16.18], [7.213, 6.992, 20.475], [8.034, 8.24, 16.363], [7.151, 6.78, 15.093], [1.839, 2.589, 17.624], [4.995, 6.419, 13.022], [6.114, 2.472, 18.367], [1.347, 2.964, 15.548], [1.571, 9.255, 14.869], [5.624, 5.894, 14.749], [2.676, 1.351, 15.02], [0.305, 3.497, 18.512], [1.98, 10.079, 20.338], [5.792, 4.747, 16.757], [4.152, 3.379, 17.386], [5.183, 9.124, 21.219], [5.083, 6.487, 18.023], [4.288, 1.549, 12.589], [0.251, 7.129, 18.593], [8.258, 1.018, 14.209], [7.354, 3.688, 17.569], [4.149, 1.288, 17.187], [5.99, 10.207, 13.543], [3.614, 5.106, 18.381], [7.546, 4.935, 18.902], [4.265, 6.689, 15.823], [0.921, 3.57, 13.859], [4.41, 2.65, 14.204], [1.485, 4.204, 19.947], [10.078, 5.403, 18.637], [9.346, 9.037, 15.049], [9.712, 7.163, 20.488], [1.224, 7.187, 17.059], [6.07, 1.852, 15.179]]}, "structure_after_r2SCAN": {"cell_angstrom": [10.5, 10.5, 31.0], "elements": "O O Si Si Si O O O Si O O Si O O Si O Si O Si Si O O O O O Si O Si O O O O Si O Si Si O O Si O O O O Si O O O O O O Si O O Si O O O O O O Si O Si O Si Si O O O Si Si O O O O O O O Hf O O Hf O Hf O Hf Hf O Hf O Hf Hf O O Hf O O O Hf O O O O O O Hf O O Hf O O Hf O O Hf O Hf O Hf O Hf Hf Hf O Hf O Hf O O O Hf O O O O O O O O O Hf O O Hf Nb In In O In O O O O Nb O Nb O Nb O O In O In O Nb O Nb O O O O O O In O O O O O O", "tags": "111000111001100110111010000111100000001000100111101011110011111010111000221111211121221112211211222122211221112111112111122122111212121122111112111111111111111111111111111111111111", "positions_angstrom": [[5.963, 0.4, 10.958], [1.317, 0.47, 10.498], [0.833, 6.586, 11.047], [5.177, 0.056, 6.844], [10.236, 8.836, 7.23], [8.065, 0.122, 8.543], [4.205, 9.694, 15.949], [2.892, 9.196, 9.55], [6.836, 0.456, 14.752], [1.141, 4.42, 7.623], [4.697, 5.555, 5.663], [3.205, 0.434, 16.258], [9.351, 0.732, 10.623], [2.021, 5.082, 5.258], [1.091, 3.98, 6.057], [6.488, 7.977, 17.729], [5.044, 0.148, 12.304], [6.965, 6.523, 6.807], [9.002, 9.99, 9.662], [4.837, 4.171, 9.371], [1.167, 6.276, 9.484], [5.476, 10.496, 8.407], [8.106, 6.742, 9.201], [4.266, 1.364, 6.445], [8.49, 2.088, 6.814], [3.159, 6.142, 5.789], [2.283, 10.496, 5.473], [5.253, 1.062, 9.656], [0.237, 0.355, 12.848], [3.629, 2.702, 19.588], [4.479, 7.349, 10.63], [9.384, 10.019, 6.434], [2.674, 8.983, 5.987], [4.204, 9.258, 6.564], [2.622, 1.268, 6.457], [8.585, 3.684, 6.47], [8.774, 4.814, 7.651], [2.877, 6.382, 7.376], [2.48, 0.279, 9.446], [6.706, 0.15, 6.238], [2.934, 7.616, 5.105], [1.292, 8.655, 6.818], [1.961, 7.669, 11.523], [8.154, 0.487, 6.965], [1.854, 2.555, 5.878], [8.195, 8.955, 10.583], [3.233, 4.527, 9.211], [8.241, 3.876, 16.028], [5.357, 4.92, 10.734], [9.471, 7.399, 7.037], [0.111, 3.95, 12.532], [7.084, 4.106, 5.879], [7.047, 6.814, 11.529], [0.193, 1.107, 11.416], [5.485, 2.656, 9.431], [3.935, 9.465, 12.033], [10.009, 3.853, 5.624], [5.543, 4.683, 8.027], [4.028, 8.383, 18.279], [9.794, 7.062, 11.22], [8.298, 7.356, 10.666], [0.9, 5.228, 11.923], [3.304, 8.432, 10.946], [2.164, 1.002, 8.017], [5.48, 6.369, 11.461], [2.068, 5.464, 8.44], [5.967, 4.171, 14.054], [3.693, 1.12, 10.021], [0.369, 2.694, 11.544], [8.352, 6.4, 7.669], [6.032, 5.204, 6.553], [10.206, 9.215, 8.81], [9.405, 3.431, 24.315], [1.9, 10.292, 23.696], [9.819, 1.81, 22.211], [9.604, 3.618, 20.448], [1.787, 7.343, 19.929], [0.335, 4.132, 16.694], [3.342, 8.692, 24.145], [1.988, 1.851, 22.185], [7.675, 4.687, 22.27], [8.208, 8.868, 20.237], [9.984, 8.775, 25.96], [5.98, 3.828, 23.12], [1.93, 1.697, 25.621], [3.111, 1.655, 23.958], [5.579, 9.841, 17.818], [5.026, 5.805, 23.119], [2.462, 1.072, 18.994], [4.159, 3.474, 24.111], [8.717, 1.512, 24.11], [0.679, 0.113, 21.948], [6.895, 10.06, 16.13], [6.841, 4.848, 24.856], [5.985, 10.459, 23.023], [0.45, 8.721, 22.201], [9.796, 7.125, 24.074], [7.243, 7.838, 25.886], [5.967, 6.712, 24.935], [3.232, 3.805, 15.541], [9.91, 10.266, 23.82], [1.535, 3.647, 23.822], [2.011, 8.743, 25.775], [6.842, 2.126, 23.654], [4.56, 6.634, 20.402], [0.657, 7.018, 25.535], [1.754, 6.907, 23.836], [2.104, 10.406, 17.363], [5.869, 7.357, 21.936], [2.472, 5.157, 22.068], [1.923, 5.122, 25.844], [5.344, 1.824, 20.355], [4.378, 0.154, 19.439], [7.139, 10.162, 19.1], [8.932, 1.642, 20.199], [7.582, 9.225, 22.152], [8.75, 5.335, 24.076], [0.208, 1.453, 15.657], [0.77, 3.486, 21.836], [9.064, 4.107, 12.888], [1.039, 6.983, 21.886], [3.054, 5.268, 24.136], [0.542, 3.48, 25.516], [9.03, 2.599, 18.3], [8.413, 8.635, 24.481], [9.926, 1.515, 25.803], [3.529, 8.73, 20.291], [10.224, 5.298, 22.29], [7.195, 1.61, 21.063], [7.41, 10.428, 24.479], [3.594, 4.748, 20.42], [9.946, 5.306, 25.856], [9.281, 8.263, 18.224], [5.427, 8.483, 23.698], [7.426, 6.987, 23.458], [3.083, 8.102, 22.211], [3.972, 6.858, 25.196], [4.338, 0.116, 24.383], [5.229, 3.795, 21.183], [9.625, 10.285, 20.491], [8.654, 5.471, 20.668], [4.69, 1.326, 22.182], [0.628, 1.796, 19.696], [0.718, 10.365, 25.409], [0.095, 10.327, 14.645], [7.859, 3.095, 14.174], [2.829, 8.143, 16.209], [7.266, 7.033, 20.544], [8.061, 8.245, 16.408], [7.165, 6.8, 15.111], [1.879, 2.635, 17.677], [5.017, 6.419, 13.034], [6.166, 2.508, 18.436], [1.367, 3.003, 15.61], [1.59, 9.327, 14.932], [5.637, 5.919, 14.778], [2.703, 1.393, 15.074], [0.327, 3.522, 18.578], [2.045, 10.135, 20.413], [5.829, 4.777, 16.809], [4.189, 3.412, 17.426], [5.253, 9.167, 21.262], [5.116, 6.511, 18.075], [4.312, 1.541, 12.613], [0.292, 7.179, 18.664], [8.29, 1.019, 14.251], [7.391, 3.724, 17.63], [4.188, 1.317, 17.234], [6.028, 10.204, 13.543], [3.645, 5.13, 18.436], [7.611, 4.987, 18.947], [4.28, 6.698, 15.853], [0.946, 3.607, 13.912], [4.41, 2.657, 14.226], [1.534, 4.197, 20.022], [10.156, 5.436, 18.725], [9.373, 9.059, 15.104], [9.766, 7.216, 20.557], [1.266, 7.244, 17.136], [6.08, 1.841, 15.18]]}, "run_times": ["melt and quench of 2 cells with the learned potential PET-MAD, 64 runs (180 atoms): 2,372 to 5,645 s each on 4 vCPUs (AMD EPYC, Intel Xeon).", "r²SCAN relaxation, 128 runs (180 atoms): 135 to 1,018 s each on 16 vCPUs (AMD EPYC, Intel Xeon).", "HSE06 single point, 4 runs (180 atoms): 771 to 895 s each on 16 vCPUs (AMD EPYC)."]}